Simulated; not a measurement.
{"formula": "C8H20BNaO4", "space_group": "P2_12_12", "property": "Raman spectrum", "method": {"name": "harmonic modes at Γ, from force constants by displacements in r²SCAN+rVV10, and Born charges and Raman tensors by perturbation theory in r²SCAN, with Placzek's formula for a powder's areas at 532 nm and 300 K, off resonance", "program": "The DFT code, with our own scripts for the modes, their symmetries and their areas", "known_error": "In our tests on 40 insulators, half of 110 measured Raman lines were met within 1.4%, and nine in ten within 7%; the line of largest area was the one that is measured strongest in 8 of 10 crystals (whose spectra we took from memory), and no efficiency was set against a measured one."}, "notes": ["Strongest means of largest area. Widths aren't calculated, and a narrow line may stand taller.", "Only a few kinds of bond are examined in naming a mode's motion, so it may also stretch others.", "Polar modes are given at their transverse frequencies, with only the Raman area that is scattered within about 15 cm⁻¹ of those. Their longitudinal and oblique waves scatter at other frequencies, and are left out of the lines, the total and the shares.", "Stability away from Γ wasn't calculated.", "The remaining notes are on the crystal's structure and ground state.", "The gap in r²SCAN+rVV10 is typically 20 to 30% too narrow, by our tests."], "caution": "Some of these results are doubtful; see the notes after them.", "values": {"lines_allowed_by_symmetry": 201, "strongest_line_cm-1": 2951, "strongest_line_percent_of_area": 19, "strongest_line_efficiency_1e-9_per_cm_per_sr": 70, "total_efficiency_1e-9_per_cm_per_sr": 360, "lines": [{"frequency_cm-1": 20, "symmetry": "B2", "area_percent_of_strongest": null, "kinetic_energy_and_motion": "C 38%, O 30%"}, {"frequency_cm-1": 31, "symmetry": "A", "area_percent_of_strongest": null, "kinetic_energy_and_motion": "C 71%, H 20%; turns C₈H₂₀BO₄ groups"}, {"frequency_cm-1": 37, "symmetry": "B2", "area_percent_of_strongest": null, "kinetic_energy_and_motion": "C 60%, H 19%, O 17%; turns C₈H₂₀BO₄ groups"}, {"frequency_cm-1": 43, "symmetry": "B2", "area_percent_of_strongest": null, "kinetic_energy_and_motion": "C 53%, H 28%; bends C₈H₂₀BO₄ groups"}, {"frequency_cm-1": 46, "symmetry": "A", "area_percent_of_strongest": null, "kinetic_energy_and_motion": "C 37%, O 34%; shifts C₈H₂₀BO₄ groups"}, {"frequency_cm-1": 53, "symmetry": "B3", "area_percent_of_strongest": "<1", "kinetic_energy_and_motion": "C 59%, H 18%"}, {"frequency_cm-1": 58, "symmetry": "B3", "area_percent_of_strongest": "<1", "kinetic_energy_and_motion": "C 41%, O 31%; shifts C₈H₂₀BO₄ groups"}, {"frequency_cm-1": 60, "symmetry": "B1", "area_percent_of_strongest": 3, "kinetic_energy_and_motion": "C 66%, H 26%; turns C₈H₂₀BO₄ groups"}, {"frequency_cm-1": 68, "symmetry": "B3", "area_percent_of_strongest": 13, "kinetic_energy_and_motion": "C 52%, H 25%"}, {"frequency_cm-1": 72, "symmetry": "B1", "area_percent_of_strongest": "<1", "kinetic_energy_and_motion": "C 70%, H 29%; bends C₈H₂₀BO₄ groups"}, {"frequency_cm-1": 80, "symmetry": "B2", "area_percent_of_strongest": "<1", "kinetic_energy_and_motion": "C 60%, H 30%; bends C₈H₂₀BO₄ groups"}, {"frequency_cm-1": 82, "symmetry": "B3", "area_percent_of_strongest": "<1", "kinetic_energy_and_motion": "C 61%, H 27%; bends C₈H₂₀BO₄ groups"}, {"frequency_cm-1": 88, "symmetry": "A", "area_percent_of_strongest": 6, "kinetic_energy_and_motion": "C 66%, H 29%; bends C₈H₂₀BO₄ groups"}, {"frequency_cm-1": 102, "symmetry": "B1", "area_percent_of_strongest": "<1", "kinetic_energy_and_motion": "C 43%, H 29%, O 28%; bends C₈H₂₀BO₄ groups"}, {"frequency_cm-1": 106, "symmetry": "B3", "area_percent_of_strongest": 3, "kinetic_energy_and_motion": "C 60%, H 20%"}, {"frequency_cm-1": 109, "symmetry": "B2", "area_percent_of_strongest": 2, "kinetic_energy_and_motion": "C 50%, Na 27%"}, {"frequency_cm-1": 117, "symmetry": "A", "area_percent_of_strongest": 3, "kinetic_energy_and_motion": "C 49%, H 40%; bends C₈H₂₀BO₄ groups"}, {"frequency_cm-1": 121, "symmetry": "A", "area_percent_of_strongest": 3, "kinetic_energy_and_motion": "C 56%, H 23%, O 21%; bends C₈H₂₀BO₄ groups"}, {"frequency_cm-1": 122, "symmetry": "B1", "area_percent_of_strongest": "<1", "kinetic_energy_and_motion": "C 46%, H 24%, O 20%; bends C₈H₂₀BO₄ groups"}, {"frequency_cm-1": 125, "symmetry": "B2", "area_percent_of_strongest": 2, "kinetic_energy_and_motion": "C 48%, H 36%; bends C₈H₂₀BO₄ groups"}, {"frequency_cm-1": 128, "symmetry": "B3", "area_percent_of_strongest": "<1", "kinetic_energy_and_motion": "H 43%, C 36%, Na 19%; bends C₈H₂₀BO₄ groups"}, {"frequency_cm-1": 133, "symmetry": "A", "area_percent_of_strongest": 1, "kinetic_energy_and_motion": "C 48%, H 23%, O 23%; bends C₈H₂₀BO₄ groups"}, {"frequency_cm-1": 136, "symmetry": "B3", "area_percent_of_strongest": "<1", "kinetic_energy_and_motion": "C 48%, H 32%, Na 19%; bends C₈H₂₀BO₄ groups"}, {"frequency_cm-1": 138, "symmetry": "B1", "area_percent_of_strongest": "<1", "kinetic_energy_and_motion": "C 52%, H 36%; bends C₈H₂₀BO₄ groups"}, {"frequency_cm-1": 141, "symmetry": "B2", "area_percent_of_strongest": "<1", "kinetic_energy_and_motion": "Na 38%, C 33%, H 28%"}, {"frequency_cm-1": 156, "symmetry": "B1", "area_percent_of_strongest": "<1", "kinetic_energy_and_motion": "C 41%, H 30%, O 29%; bends C₈H₂₀BO₄ groups"}, {"frequency_cm-1": 157, "symmetry": "B3", "area_percent_of_strongest": "<1", "kinetic_energy_and_motion": "Na 54%, C 19%, H 19%"}, {"frequency_cm-1": 159, "symmetry": "A", "area_percent_of_strongest": 2, "kinetic_energy_and_motion": "C 42%, H 35%, O 22%; bends C₈H₂₀BO₄ groups"}, {"frequency_cm-1": 163, "symmetry": "B2", "area_percent_of_strongest": "<1", "kinetic_energy_and_motion": "Na 45%, C 25%, H 21%"}, {"frequency_cm-1": 166, "symmetry": "A", "area_percent_of_strongest": 4, "kinetic_energy_and_motion": "H 52%, C 34%; bends C₈H₂₀BO₄ groups"}, {"frequency_cm-1": 171, "symmetry": "B1", "area_percent_of_strongest": 2, "kinetic_energy_and_motion": "H 54%, C 37%; bends C₈H₂₀BO₄ groups"}, {"frequency_cm-1": 172, "symmetry": "B2", "area_percent_of_strongest": "<1", "kinetic_energy_and_motion": "C 35%, H 30%, Na 27%; bends C₈H₂₀BO₄ groups"}, {"frequency_cm-1": 177, "symmetry": "B3", "area_percent_of_strongest": "<1", "kinetic_energy_and_motion": "Na 43%, C 28%, H 19%"}, {"frequency_cm-1": 236, "symmetry": "B3", "area_percent_of_strongest": "<1", "kinetic_energy_and_motion": "O 42%, H 31%, C 23%; bends C₈H₂₀BO₄ groups"}, {"frequency_cm-1": 241, "symmetry": "B2", "area_percent_of_strongest": "<1", "kinetic_energy_and_motion": "O 46%, H 27%, C 22%; bends C₈H₂₀BO₄ groups"}, {"frequency_cm-1": 243, "symmetry": "B2", "area_percent_of_strongest": "<1", "kinetic_energy_and_motion": "O 44%, C 29%, H 22%; bends C₈H₂₀BO₄ groups"}, {"frequency_cm-1": 244, "symmetry": "B3", "area_percent_of_strongest": "<1", "kinetic_energy_and_motion": "O 49%, C 25%, H 22%; bends C₈H₂₀BO₄ groups"}, {"frequency_cm-1": 265, "symmetry": "A", "area_percent_of_strongest": "<1", "kinetic_energy_and_motion": "H 73%, C 18%; bends C₈H₂₀BO₄ groups"}, {"frequency_cm-1": 266, "symmetry": "B1", "area_percent_of_strongest": "<1", "kinetic_energy_and_motion": "H 71%, C 19%; bends C₈H₂₀BO₄ groups"}, {"frequency_cm-1": 277, "symmetry": "B2", "area_percent_of_strongest": "<1", "kinetic_energy_and_motion": "H 74%, C 16%; bends C₈H₂₀BO₄ groups"}, {"frequency_cm-1": 277, "symmetry": "B3", "area_percent_of_strongest": "<1", "kinetic_energy_and_motion": "H 71%, C 18%; bends C₈H₂₀BO₄ groups"}, {"frequency_cm-1": 291, "symmetry": "B1", "area_percent_of_strongest": "<1", "kinetic_energy_and_motion": "H 69%; bends C₈H₂₀BO₄ groups"}, {"frequency_cm-1": 296, "symmetry": "B2", "area_percent_of_strongest": "<1", "kinetic_energy_and_motion": "H 74%, O 15%; bends C₈H₂₀BO₄ groups"}, {"frequency_cm-1": 297, "symmetry": "A", "area_percent_of_strongest": "<1", "kinetic_energy_and_motion": "C 34%, Na 32%, H 30%; bends C₈H₂₀BO₄ groups"}, {"frequency_cm-1": 300, "symmetry": "B1", "area_percent_of_strongest": "<1", "kinetic_energy_and_motion": "H 33%, C 31%, Na 29%; bends C₈H₂₀BO₄ groups"}, {"frequency_cm-1": 301, "symmetry": "A", "area_percent_of_strongest": "<1", "kinetic_energy_and_motion": "H 76%; bends C₈H₂₀BO₄ groups"}, {"frequency_cm-1": 302, "symmetry": "B3", "area_percent_of_strongest": "<1", "kinetic_energy_and_motion": "H 79%; bends C₈H₂₀BO₄ groups"}, {"frequency_cm-1": 324, "symmetry": "B1", "area_percent_of_strongest": "<1", "kinetic_energy_and_motion": "C 68%, H 25%; bends C₈H₂₀BO₄ groups"}, {"frequency_cm-1": 328, "symmetry": "A", "area_percent_of_strongest": 9, "kinetic_energy_and_motion": "C 67%, H 25%; bends C₈H₂₀BO₄ groups"}, {"frequency_cm-1": 354, "symmetry": "B2", "area_percent_of_strongest": "<1", "kinetic_energy_and_motion": "C 40%, O 32%, H 26%; bends C₈H₂₀BO₄ groups"}, {"frequency_cm-1": 354, "symmetry": "B3", "area_percent_of_strongest": 2, "kinetic_energy_and_motion": "C 40%, O 32%, H 26%; bends C₈H₂₀BO₄ groups"}, {"frequency_cm-1": 363, "symmetry": "B1", "area_percent_of_strongest": "<1", "kinetic_energy_and_motion": "O 58%, Na 24%; bends C₈H₂₀BO₄ groups"}, {"frequency_cm-1": 364, "symmetry": "A", "area_percent_of_strongest": "<1", "kinetic_energy_and_motion": "O 62%, Na 20%; bends C₈H₂₀BO₄ groups"}, {"frequency_cm-1": 371, "symmetry": "B2", "area_percent_of_strongest": "<1", "kinetic_energy_and_motion": "C 38%, O 31%, H 29%; bends C₈H₂₀BO₄ groups"}, {"frequency_cm-1": 373, "symmetry": "B3", "area_percent_of_strongest": "<1", "kinetic_energy_and_motion": "C 37%, O 32%, H 29%; bends C₈H₂₀BO₄ groups"}, {"frequency_cm-1": 379, "symmetry": "A", "area_percent_of_strongest": "<1", "kinetic_energy_and_motion": "O 40%, C 27%, Na 24%; bends C₈H₂₀BO₄ groups"}, {"frequency_cm-1": 384, "symmetry": "B1", "area_percent_of_strongest": 2, "kinetic_energy_and_motion": "O 42%, C 28%, Na 19%; bends C₈H₂₀BO₄ groups"}, {"frequency_cm-1": 417, "symmetry": "A", "area_percent_of_strongest": 4, "kinetic_energy_and_motion": "O 42%, C 38%, H 20%; bends C₈H₂₀BO₄ groups"}, {"frequency_cm-1": 419, "symmetry": "B1", "area_percent_of_strongest": "<1", "kinetic_energy_and_motion": "O 42%, C 38%, H 20%; bends C₈H₂₀BO₄ groups"}, {"frequency_cm-1": 521, "symmetry": "B1", "area_percent_of_strongest": "<1", "kinetic_energy_and_motion": "O 38%, C 30%, H 23%; bends C₈H₂₀BO₄ groups"}, {"frequency_cm-1": 522, "symmetry": "A", "area_percent_of_strongest": "<1", "kinetic_energy_and_motion": "O 37%, C 30%, H 23%; bends C₈H₂₀BO₄ groups"}, {"frequency_cm-1": 639, "symmetry": "B3", "area_percent_of_strongest": "<1", "kinetic_energy_and_motion": "O 75%; bends C₈H₂₀BO₄ groups"}, {"frequency_cm-1": 640, "symmetry": "B2", "area_percent_of_strongest": "<1", "kinetic_energy_and_motion": "O 75%; bends C₈H₂₀BO₄ groups"}, {"frequency_cm-1": 644, "symmetry": "B2", "area_percent_of_strongest": "<1", "kinetic_energy_and_motion": "O 75%; bends C₈H₂₀BO₄ groups"}, {"frequency_cm-1": 645, "symmetry": "B3", "area_percent_of_strongest": "<1", "kinetic_energy_and_motion": "O 75%; bends C₈H₂₀BO₄ groups"}, {"frequency_cm-1": 752, "symmetry": "B1", "area_percent_of_strongest": "<1", "kinetic_energy_and_motion": "O 71%, H 21%; stretches B–O symmetrically"}, {"frequency_cm-1": 753, "symmetry": "A", "area_percent_of_strongest": 2, "kinetic_energy_and_motion": "O 71%, H 21%; stretches B–O symmetrically"}, {"frequency_cm-1": 806, "symmetry": "B2", "area_percent_of_strongest": "<1", "kinetic_energy_and_motion": "H 92%; bends C₈H₂₀BO₄ groups"}, {"frequency_cm-1": 806, "symmetry": "B3", "area_percent_of_strongest": "<1", "kinetic_energy_and_motion": "H 92%; bends C₈H₂₀BO₄ groups"}, {"frequency_cm-1": 808, "symmetry": "A", "area_percent_of_strongest": "<1", "kinetic_energy_and_motion": "H 91%; bends C₈H₂₀BO₄ groups"}, {"frequency_cm-1": 808, "symmetry": "B1", "area_percent_of_strongest": "<1", "kinetic_energy_and_motion": "H 91%; bends C₈H₂₀BO₄ groups"}, {"frequency_cm-1": 809, "symmetry": "A", "area_percent_of_strongest": 1, "kinetic_energy_and_motion": "H 92%; bends C₈H₂₀BO₄ groups"}, {"frequency_cm-1": 810, "symmetry": "B1", "area_percent_of_strongest": "<1", "kinetic_energy_and_motion": "H 92%; bends C₈H₂₀BO₄ groups"}, {"frequency_cm-1": 810, "symmetry": "B3", "area_percent_of_strongest": "<1", "kinetic_energy_and_motion": "H 91%; bends C₈H₂₀BO₄ groups"}, {"frequency_cm-1": 811, "symmetry": "B2", "area_percent_of_strongest": "<1", "kinetic_energy_and_motion": "H 91%; bends C₈H₂₀BO₄ groups"}, {"frequency_cm-1": 875, "symmetry": "B3", "area_percent_of_strongest": 3, "kinetic_energy_and_motion": "H 36%, C 30%, B 25%"}, {"frequency_cm-1": 878, "symmetry": "B2", "area_percent_of_strongest": 1, "kinetic_energy_and_motion": "H 35%, C 32%, B 23%"}, {"frequency_cm-1": 880, "symmetry": "B3", "area_percent_of_strongest": "<1", "kinetic_energy_and_motion": "H 37%, C 33%, B 20%"}, {"frequency_cm-1": 880, "symmetry": "B2", "area_percent_of_strongest": "<1", "kinetic_energy_and_motion": "H 36%, C 32%, B 22%"}, {"frequency_cm-1": 932, "symmetry": "A", "area_percent_of_strongest": "<1", "kinetic_energy_and_motion": "H 49%, C 31%; bends C₈H₂₀BO₄ groups"}, {"frequency_cm-1": 934, "symmetry": "B1", "area_percent_of_strongest": 4, "kinetic_energy_and_motion": "H 48%, C 32%; bends C₈H₂₀BO₄ groups"}, {"frequency_cm-1": 951, "symmetry": "A", "area_percent_of_strongest": 4, "kinetic_energy_and_motion": "C 41%, H 39%, O 20%"}, {"frequency_cm-1": 951, "symmetry": "B1", "area_percent_of_strongest": "<1", "kinetic_energy_and_motion": "C 41%, H 38%, O 21%"}, {"frequency_cm-1": 1009, "symmetry": "B3", "area_percent_of_strongest": "<1", "kinetic_energy_and_motion": "B 56%, O 21%; stretches B–O antisymmetrically"}, {"frequency_cm-1": 1009, "symmetry": "B2", "area_percent_of_strongest": "<1", "kinetic_energy_and_motion": "B 57%, O 20%; stretches B–O antisymmetrically"}, {"frequency_cm-1": 1011, "symmetry": "B2", "area_percent_of_strongest": "<1", "kinetic_energy_and_motion": "B 59%, O 20%; stretches B–O antisymmetrically"}, {"frequency_cm-1": 1018, "symmetry": "A", "area_percent_of_strongest": "<1", "kinetic_energy_and_motion": "B 53%, C 21%; stretches B–O antisymmetrically"}, {"frequency_cm-1": 1019, "symmetry": "B1", "area_percent_of_strongest": "<1", "kinetic_energy_and_motion": "B 54%, C 20%; stretches B–O antisymmetrically"}, {"frequency_cm-1": 1032, "symmetry": "B3", "area_percent_of_strongest": "<1", "kinetic_energy_and_motion": "B 51%, C 23%, H 17%; stretches B–O antisymmetrically"}, {"frequency_cm-1": 1080, "symmetry": "B3", "area_percent_of_strongest": 1, "kinetic_energy_and_motion": "C 55%, O 29%, H 15%; stretches C–O"}, {"frequency_cm-1": 1081, "symmetry": "B2", "area_percent_of_strongest": "<1", "kinetic_energy_and_motion": "C 54%, O 28%, H 17%"}, {"frequency_cm-1": 1085, "symmetry": "B2", "area_percent_of_strongest": 1, "kinetic_energy_and_motion": "C 56%, O 28%, H 16%; stretches C–O"}, {"frequency_cm-1": 1107, "symmetry": "B3", "area_percent_of_strongest": "<1", "kinetic_energy_and_motion": "C 45%, H 25%, O 23%"}, {"frequency_cm-1": 1109, "symmetry": "B1", "area_percent_of_strongest": "<1", "kinetic_energy_and_motion": "C 42%, O 33%, H 17%"}, {"frequency_cm-1": 1110, "symmetry": "A", "area_percent_of_strongest": "<1", "kinetic_energy_and_motion": "C 43%, O 35%, H 16%"}, {"frequency_cm-1": 1114, "symmetry": "A", "area_percent_of_strongest": 5, "kinetic_energy_and_motion": "C 51%, H 38%"}, {"frequency_cm-1": 1114, "symmetry": "B1", "area_percent_of_strongest": "<1", "kinetic_energy_and_motion": "C 52%, H 39%; bends C₈H₂₀BO₄ groups"}, {"frequency_cm-1": 1122, "symmetry": "B3", "area_percent_of_strongest": "<1", "kinetic_energy_and_motion": "C 52%, H 39%; bends C₈H₂₀BO₄ groups"}, {"frequency_cm-1": 1124, "symmetry": "B2", "area_percent_of_strongest": "<1", "kinetic_energy_and_motion": "C 52%, H 38%; bends C₈H₂₀BO₄ groups"}, {"frequency_cm-1": 1124, "symmetry": "B2", "area_percent_of_strongest": "<1", "kinetic_energy_and_motion": "C 51%, H 39%; bends C₈H₂₀BO₄ groups"}, {"frequency_cm-1": 1136, "symmetry": "B3", "area_percent_of_strongest": "<1", "kinetic_energy_and_motion": "C 47%, H 25%, O 25%"}, {"frequency_cm-1": 1159, "symmetry": "A", "area_percent_of_strongest": 1, "kinetic_energy_and_motion": "C 42%, H 29%, O 22%"}, {"frequency_cm-1": 1160, "symmetry": "B1", "area_percent_of_strongest": 5, "kinetic_energy_and_motion": "C 42%, H 26%, O 25%"}, {"frequency_cm-1": 1167, "symmetry": "B1", "area_percent_of_strongest": "<1", "kinetic_energy_and_motion": "C 40%, O 34%, H 26%; stretches C–O"}, {"frequency_cm-1": 1168, "symmetry": "A", "area_percent_of_strongest": 3, "kinetic_energy_and_motion": "C 40%, O 30%, H 30%"}, {"frequency_cm-1": 1175, "symmetry": "B3", "area_percent_of_strongest": "<1", "kinetic_energy_and_motion": "H 59%, C 37%; bends C₈H₂₀BO₄ groups"}, {"frequency_cm-1": 1175, "symmetry": "B2", "area_percent_of_strongest": "<1", "kinetic_energy_and_motion": "H 59%, C 37%; bends C₈H₂₀BO₄ groups"}, {"frequency_cm-1": 1178, "symmetry": "B1", "area_percent_of_strongest": "<1", "kinetic_energy_and_motion": "H 46%, C 36%, O 18%; bends C₈H₂₀BO₄ groups"}, {"frequency_cm-1": 1178, "symmetry": "A", "area_percent_of_strongest": "<1", "kinetic_energy_and_motion": "H 44%, C 37%, O 20%; bends C₈H₂₀BO₄ groups"}, {"frequency_cm-1": 1183, "symmetry": "B2", "area_percent_of_strongest": "<1", "kinetic_energy_and_motion": "H 60%, C 37%; bends C₈H₂₀BO₄ groups"}, {"frequency_cm-1": 1183, "symmetry": "B3", "area_percent_of_strongest": "<1", "kinetic_energy_and_motion": "H 60%, C 37%; bends C₈H₂₀BO₄ groups"}, {"frequency_cm-1": 1187, "symmetry": "B1", "area_percent_of_strongest": "<1", "kinetic_energy_and_motion": "H 56%, C 36%; bends C₈H₂₀BO₄ groups"}, {"frequency_cm-1": 1188, "symmetry": "A", "area_percent_of_strongest": "<1", "kinetic_energy_and_motion": "H 54%, C 36%; bends C₈H₂₀BO₄ groups"}, {"frequency_cm-1": 1290, "symmetry": "A", "area_percent_of_strongest": 3, "kinetic_energy_and_motion": "H 91%; bends C₈H₂₀BO₄ groups"}, {"frequency_cm-1": 1291, "symmetry": "B1", "area_percent_of_strongest": "<1", "kinetic_energy_and_motion": "H 91%; bends C₈H₂₀BO₄ groups"}, {"frequency_cm-1": 1296, "symmetry": "B3", "area_percent_of_strongest": "<1", "kinetic_energy_and_motion": "H 91%; bends C₈H₂₀BO₄ groups"}, {"frequency_cm-1": 1297, "symmetry": "B2", "area_percent_of_strongest": "<1", "kinetic_energy_and_motion": "H 91%; bends C₈H₂₀BO₄ groups"}, {"frequency_cm-1": 1302, "symmetry": "A", "area_percent_of_strongest": 10, "kinetic_energy_and_motion": "H 91%; bends C₈H₂₀BO₄ groups"}, {"frequency_cm-1": 1304, "symmetry": "B3", "area_percent_of_strongest": "<1", "kinetic_energy_and_motion": "H 92%; bends C₈H₂₀BO₄ groups"}, {"frequency_cm-1": 1304, "symmetry": "B1", "area_percent_of_strongest": "<1", "kinetic_energy_and_motion": "H 91%; bends C₈H₂₀BO₄ groups"}, {"frequency_cm-1": 1305, "symmetry": "B2", "area_percent_of_strongest": "<1", "kinetic_energy_and_motion": "H 92%; bends C₈H₂₀BO₄ groups"}, {"frequency_cm-1": 1369, "symmetry": "B3", "area_percent_of_strongest": "<1", "kinetic_energy_and_motion": "H 80%, C 20%; bends C₈H₂₀BO₄ groups"}, {"frequency_cm-1": 1370, "symmetry": "A", "area_percent_of_strongest": "<1", "kinetic_energy_and_motion": "H 80%, C 20%; bends C₈H₂₀BO₄ groups"}, {"frequency_cm-1": 1373, "symmetry": "B2", "area_percent_of_strongest": "<1", "kinetic_energy_and_motion": "H 80%, C 20%; bends C₈H₂₀BO₄ groups"}, {"frequency_cm-1": 1374, "symmetry": "B1", "area_percent_of_strongest": "<1", "kinetic_energy_and_motion": "H 80%, C 20%; bends C₈H₂₀BO₄ groups"}, {"frequency_cm-1": 1377, "symmetry": "B3", "area_percent_of_strongest": "<1", "kinetic_energy_and_motion": "H 80%, C 19%; bends C₈H₂₀BO₄ groups"}, {"frequency_cm-1": 1377, "symmetry": "B2", "area_percent_of_strongest": "<1", "kinetic_energy_and_motion": "H 80%, C 19%; bends C₈H₂₀BO₄ groups"}, {"frequency_cm-1": 1378, "symmetry": "B1", "area_percent_of_strongest": "<1", "kinetic_energy_and_motion": "H 80%, C 19%; bends C₈H₂₀BO₄ groups"}, {"frequency_cm-1": 1378, "symmetry": "A", "area_percent_of_strongest": "<1", "kinetic_energy_and_motion": "H 80%, C 20%; bends C₈H₂₀BO₄ groups"}, {"frequency_cm-1": 1394, "symmetry": "B2", "area_percent_of_strongest": "<1", "kinetic_energy_and_motion": "H 71%, C 27%; bends C₈H₂₀BO₄ groups"}, {"frequency_cm-1": 1395, "symmetry": "B1", "area_percent_of_strongest": "<1", "kinetic_energy_and_motion": "H 72%, C 27%; bends C₈H₂₀BO₄ groups"}, {"frequency_cm-1": 1395, "symmetry": "A", "area_percent_of_strongest": "<1", "kinetic_energy_and_motion": "H 71%, C 28%; bends C₈H₂₀BO₄ groups"}, {"frequency_cm-1": 1396, "symmetry": "B3", "area_percent_of_strongest": "<1", "kinetic_energy_and_motion": "H 71%, C 27%; bends C₈H₂₀BO₄ groups"}, {"frequency_cm-1": 1401, "symmetry": "B3", "area_percent_of_strongest": "<1", "kinetic_energy_and_motion": "H 71%, C 27%; bends C₈H₂₀BO₄ groups"}, {"frequency_cm-1": 1402, "symmetry": "A", "area_percent_of_strongest": "<1", "kinetic_energy_and_motion": "H 73%, C 25%; bends C₈H₂₀BO₄ groups"}, {"frequency_cm-1": 1406, "symmetry": "B1", "area_percent_of_strongest": "<1", "kinetic_energy_and_motion": "H 72%, C 26%; bends C₈H₂₀BO₄ groups"}, {"frequency_cm-1": 1406, "symmetry": "B2", "area_percent_of_strongest": "<1", "kinetic_energy_and_motion": "H 73%, C 26%; bends C₈H₂₀BO₄ groups"}, {"frequency_cm-1": 1463, "symmetry": "B3", "area_percent_of_strongest": "<1", "kinetic_energy_and_motion": "H 97%; bends C₈H₂₀BO₄ groups"}, {"frequency_cm-1": 1464, "symmetry": "A", "area_percent_of_strongest": 6, "kinetic_energy_and_motion": "H 97%; bends C₈H₂₀BO₄ groups"}, {"frequency_cm-1": 1464, "symmetry": "B2", "area_percent_of_strongest": "<1", "kinetic_energy_and_motion": "H 96%; bends C₈H₂₀BO₄ groups"}, {"frequency_cm-1": 1465, "symmetry": "B3", "area_percent_of_strongest": "<1", "kinetic_energy_and_motion": "H 97%; bends C₈H₂₀BO₄ groups"}, {"frequency_cm-1": 1465, "symmetry": "B1", "area_percent_of_strongest": "<1", "kinetic_energy_and_motion": "H 96%; bends C₈H₂₀BO₄ groups"}, {"frequency_cm-1": 1466, "symmetry": "A", "area_percent_of_strongest": 3, "kinetic_energy_and_motion": "H 97%; bends C₈H₂₀BO₄ groups"}, {"frequency_cm-1": 1473, "symmetry": "B1", "area_percent_of_strongest": "<1", "kinetic_energy_and_motion": "H 97%; bends C₈H₂₀BO₄ groups"}, {"frequency_cm-1": 1474, "symmetry": "B2", "area_percent_of_strongest": "<1", "kinetic_energy_and_motion": "H 97%; bends C₈H₂₀BO₄ groups"}, {"frequency_cm-1": 1478, "symmetry": "B2", "area_percent_of_strongest": "<1", "kinetic_energy_and_motion": "H 96%; bends C₈H₂₀BO₄ groups"}, {"frequency_cm-1": 1480, "symmetry": "B1", "area_percent_of_strongest": "<1", "kinetic_energy_and_motion": "H 97%; bends C₈H₂₀BO₄ groups"}, {"frequency_cm-1": 1480, "symmetry": "B3", "area_percent_of_strongest": 3, "kinetic_energy_and_motion": "H 96%; bends C₈H₂₀BO₄ groups"}, {"frequency_cm-1": 1480, "symmetry": "A", "area_percent_of_strongest": 7, "kinetic_energy_and_motion": "H 97%; bends C₈H₂₀BO₄ groups"}, {"frequency_cm-1": 1484, "symmetry": "B2", "area_percent_of_strongest": 3, "kinetic_energy_and_motion": "H 96%; bends C₈H₂₀BO₄ groups"}, {"frequency_cm-1": 1484, "symmetry": "B1", "area_percent_of_strongest": "<1", "kinetic_energy_and_motion": "H 96%; bends C₈H₂₀BO₄ groups"}, {"frequency_cm-1": 1487, "symmetry": "B3", "area_percent_of_strongest": 1, "kinetic_energy_and_motion": "H 97%; bends C₈H₂₀BO₄ groups"}, {"frequency_cm-1": 1487, "symmetry": "A", "area_percent_of_strongest": "<1", "kinetic_energy_and_motion": "H 96%; bends C₈H₂₀BO₄ groups"}, {"frequency_cm-1": 1505, "symmetry": "A", "area_percent_of_strongest": "<1", "kinetic_energy_and_motion": "H 92%; bends C₈H₂₀BO₄ groups"}, {"frequency_cm-1": 1505, "symmetry": "B3", "area_percent_of_strongest": "<1", "kinetic_energy_and_motion": "H 92%; bends C₈H₂₀BO₄ groups"}, {"frequency_cm-1": 1506, "symmetry": "B2", "area_percent_of_strongest": "<1", "kinetic_energy_and_motion": "H 93%; bends C₈H₂₀BO₄ groups"}, {"frequency_cm-1": 1507, "symmetry": "B1", "area_percent_of_strongest": "<1", "kinetic_energy_and_motion": "H 92%; bends C₈H₂₀BO₄ groups"}, {"frequency_cm-1": 1513, "symmetry": "B3", "area_percent_of_strongest": 1, "kinetic_energy_and_motion": "H 93%; bends C₈H₂₀BO₄ groups"}, {"frequency_cm-1": 1516, "symmetry": "B2", "area_percent_of_strongest": "<1", "kinetic_energy_and_motion": "H 93%; bends C₈H₂₀BO₄ groups"}, {"frequency_cm-1": 1523, "symmetry": "A", "area_percent_of_strongest": 3, "kinetic_energy_and_motion": "H 93%; bends C₈H₂₀BO₄ groups"}, {"frequency_cm-1": 1526, "symmetry": "B1", "area_percent_of_strongest": "<1", "kinetic_energy_and_motion": "H 93%; bends C₈H₂₀BO₄ groups"}, {"frequency_cm-1": 2949, "symmetry": "B3", "area_percent_of_strongest": "<1", "kinetic_energy_and_motion": "H 95%; stretches C–H symmetrically"}, {"frequency_cm-1": 2949, "symmetry": "B2", "area_percent_of_strongest": 1, "kinetic_energy_and_motion": "H 94%; stretches C–H"}, {"frequency_cm-1": 2951, "symmetry": "A", "area_percent_of_strongest": 100, "kinetic_energy_and_motion": "H 95%; stretches C–H symmetrically"}, {"frequency_cm-1": 2951, "symmetry": "B2", "area_percent_of_strongest": 2, "kinetic_energy_and_motion": "H 95%; stretches C–H symmetrically"}, {"frequency_cm-1": 2951, "symmetry": "B3", "area_percent_of_strongest": 1, "kinetic_energy_and_motion": "H 95%; stretches C–H symmetrically"}, {"frequency_cm-1": 2952, "symmetry": "B1", "area_percent_of_strongest": 4, "kinetic_energy_and_motion": "H 95%; stretches C–H symmetrically"}, {"frequency_cm-1": 2953, "symmetry": "B1", "area_percent_of_strongest": 8, "kinetic_energy_and_motion": "H 95%; stretches C–H symmetrically"}, {"frequency_cm-1": 2954, "symmetry": "A", "area_percent_of_strongest": 4, "kinetic_energy_and_motion": "H 95%; stretches C–H symmetrically"}, {"frequency_cm-1": 2983, "symmetry": "A", "area_percent_of_strongest": 7, "kinetic_energy_and_motion": "H 91%; stretches C–H antisymmetrically"}, {"frequency_cm-1": 2983, "symmetry": "B1", "area_percent_of_strongest": 3, "kinetic_energy_and_motion": "H 91%; stretches C–H antisymmetrically"}, {"frequency_cm-1": 2983, "symmetry": "B2", "area_percent_of_strongest": 4, "kinetic_energy_and_motion": "H 91%; stretches C–H antisymmetrically"}, {"frequency_cm-1": 2983, "symmetry": "B3", "area_percent_of_strongest": 4, "kinetic_energy_and_motion": "H 91%; stretches C–H antisymmetrically"}, {"frequency_cm-1": 2986, "symmetry": "B2", "area_percent_of_strongest": 5, "kinetic_energy_and_motion": "H 91%; stretches C–H antisymmetrically"}, {"frequency_cm-1": 2986, "symmetry": "B3", "area_percent_of_strongest": 8, "kinetic_energy_and_motion": "H 91%; stretches C–H antisymmetrically"}, {"frequency_cm-1": 2987, "symmetry": "A", "area_percent_of_strongest": 10, "kinetic_energy_and_motion": "H 91%; stretches C–H antisymmetrically"}, {"frequency_cm-1": 2988, "symmetry": "B1", "area_percent_of_strongest": 6, "kinetic_energy_and_motion": "H 91%; stretches C–H antisymmetrically"}, {"frequency_cm-1": 3013, "symmetry": "A", "area_percent_of_strongest": 49, "kinetic_energy_and_motion": "H 97%; stretches C–H symmetrically"}, {"frequency_cm-1": 3013, "symmetry": "B3", "area_percent_of_strongest": "<1", "kinetic_energy_and_motion": "H 97%; stretches C–H symmetrically"}, {"frequency_cm-1": 3013, "symmetry": "B1", "area_percent_of_strongest": "<1", "kinetic_energy_and_motion": "H 97%; stretches C–H symmetrically"}, {"frequency_cm-1": 3013, "symmetry": "B2", "area_percent_of_strongest": "<1", "kinetic_energy_and_motion": "H 97%; stretches C–H symmetrically"}, {"frequency_cm-1": 3017, "symmetry": "A", "area_percent_of_strongest": 79, "kinetic_energy_and_motion": "H 97%; stretches C–H symmetrically"}, {"frequency_cm-1": 3017, "symmetry": "B3", "area_percent_of_strongest": "<1", "kinetic_energy_and_motion": "H 97%; stretches C–H symmetrically"}, {"frequency_cm-1": 3018, "symmetry": "B2", "area_percent_of_strongest": "<1", "kinetic_energy_and_motion": "H 97%; stretches C–H symmetrically"}, {"frequency_cm-1": 3018, "symmetry": "B1", "area_percent_of_strongest": "<1", "kinetic_energy_and_motion": "H 97%; stretches C–H symmetrically"}, {"frequency_cm-1": 3087, "symmetry": "B3", "area_percent_of_strongest": 6, "kinetic_energy_and_motion": "H 91%; stretches C–H antisymmetrically"}, {"frequency_cm-1": 3087, "symmetry": "A", "area_percent_of_strongest": 11, "kinetic_energy_and_motion": "H 91%; stretches C–H antisymmetrically"}, {"frequency_cm-1": 3087, "symmetry": "B2", "area_percent_of_strongest": 2, "kinetic_energy_and_motion": "H 91%; stretches C–H antisymmetrically"}, {"frequency_cm-1": 3087, "symmetry": "B1", "area_percent_of_strongest": 5, "kinetic_energy_and_motion": "H 91%; stretches C–H antisymmetrically"}, {"frequency_cm-1": 3088, "symmetry": "B3", "area_percent_of_strongest": "<1", "kinetic_energy_and_motion": "H 91%; stretches C–H antisymmetrically"}, {"frequency_cm-1": 3088, "symmetry": "A", "area_percent_of_strongest": "<1", "kinetic_energy_and_motion": "H 91%; stretches C–H antisymmetrically"}, {"frequency_cm-1": 3089, "symmetry": "B2", "area_percent_of_strongest": 2, "kinetic_energy_and_motion": "H 91%; stretches C–H antisymmetrically"}, {"frequency_cm-1": 3089, "symmetry": "B1", "area_percent_of_strongest": "<1", "kinetic_energy_and_motion": "H 91%; stretches C–H antisymmetrically"}, {"frequency_cm-1": 3095, "symmetry": "B2", "area_percent_of_strongest": 4, "kinetic_energy_and_motion": "H 91%; stretches C–H antisymmetrically"}, {"frequency_cm-1": 3096, "symmetry": "B1", "area_percent_of_strongest": 11, "kinetic_energy_and_motion": "H 91%; stretches C–H antisymmetrically"}, {"frequency_cm-1": 3096, "symmetry": "A", "area_percent_of_strongest": 4, "kinetic_energy_and_motion": "H 91%; stretches C–H antisymmetrically"}, {"frequency_cm-1": 3096, "symmetry": "B3", "area_percent_of_strongest": "<1", "kinetic_energy_and_motion": "H 91%; stretches C–H antisymmetrically"}, {"frequency_cm-1": 3104, "symmetry": "A", "area_percent_of_strongest": 6, "kinetic_energy_and_motion": "H 91%; stretches C–H antisymmetrically"}, {"frequency_cm-1": 3104, "symmetry": "B3", "area_percent_of_strongest": "<1", "kinetic_energy_and_motion": "H 91%; stretches C–H antisymmetrically"}, {"frequency_cm-1": 3105, "symmetry": "B2", "area_percent_of_strongest": 3, "kinetic_energy_and_motion": "H 91%; stretches C–H antisymmetrically"}, {"frequency_cm-1": 3105, "symmetry": "B1", "area_percent_of_strongest": 7, "kinetic_energy_and_motion": "H 91%; stretches C–H antisymmetrically"}], "optical_modes_by_where_symmetry_allows_them": {"Raman": "50A", "Raman and infrared": "49B1 + 51B2 + 51B3"}, "mean_electronic_permittivity": 2.12}, "structure": {"cell": {"a": 7.314, "b": 14.923, "c": 5.731}, "sites": [["Na", "2a", 0, 0, 0.2377], ["H", "4c", 0.0425, 0.3021, 0.0833], ["H", "4c", 0.0773, 0.1865, 0.7308], ["H", "4c", 0.1181, 0.3743, 0.8584], ["H", "4c", 0.0826, 0.6292, 0.5438], ["H", "4c", 0.1166, 0.4533, 0.2463], ["H", "4c", 0.1252, 0.7376, 0.43], ["H", "4c", 0.2378, 0.1953, 0.341], ["H", "4c", 0.2301, 0.8724, 0.6429], ["H", "4c", 0.2683, 0.2927, 0.9747], ["H", "4c", 0.2537, 0.1163, 0.8349], ["B", "2a", 0, 0, 0.7371], ["C", "4c", 0.1596, 0.34, 0.0184], ["C", "4c", 0.1795, 0.1367, 0.6765], ["C", "4c", 0.1899, 0.6772, 0.4989], ["C", "4c", 0.227, 0.4069, 0.1969], ["O", "4c", 0.0923, 0.0617, 0.5759], ["O", "4c", 0.1251, 0.9549, 0.8992]], "relaxed_in": "r²SCAN+rVV10", "starting_structure": "a measured one from the Crystallography Open Database"}, "ground_state": {"method": "r²SCAN+rVV10", "program": "dft", "energy_above_hull_meV_per_atom": 108, "magnetic_order": "none"}, "notes_on_the_results": {"notes": ["Its lines under 50 cm⁻¹ aren't counted among the strongest, in the shares or in the efficiencies. They lie close to the laser's own line, and their areas go nearly as the inverse square of an unsure frequency. As calculated, and in percent of the strongest line above 50 cm⁻¹, those areas are under 1 at 20, 5 at 31, 2 at 37, 1 at 43 and 2 at 46 cm⁻¹.", "The line at 3017 cm⁻¹ is 79% as strong as the strongest, so the calculation's error could make them change places.", "In the vibration at 2951 cm⁻¹, with the largest move of an atom taken as 0.1 Å, the first-order changes of length include 0.00 to +0.11 Å for C–H (1.09 to 1.10 Å long).", "For the three strongest lines above 50 cm⁻¹, the sites with at least 15% of the kinetic energy are: H5 (43%) and H10 (28%) in the A line at 2951 cm⁻¹; H3 (39%), H9 (34%) and H1 (22%) in the A line at 3017 cm⁻¹; H7 (36%), H6 (31%) and H4 (29%) in the A line at 3013 cm⁻¹. An element's sites are numbered in the structure's order.", "The polar mode at 20 cm⁻¹ is so soft that a small error in the forces would move it far.", "The remaining notes are on the crystal's structure and ground state.", "Its volume ends 7% smaller than in the measured structure from which it began. The calculation leaves out thermal and zero-point expansion."]}, "run_times": {"this_property": ["r²SCAN+rVV10 finite-difference Γ-point phonons with their ground state (68 atoms, 18 k-points): 20 min on 16 vCPUs (Intel Xeon).", "r²SCAN DFPT permittivity and Born charges with their ground state (68 atoms, 18 k-points, further k-points of its own for the field's response): 32 s on 16 vCPUs (Intel Xeon).", "r²SCAN DFPT Raman tensors and χ⁽²⁾ with their ground state (68 atoms, 18 k-points, 24-point k-mesh for the density and further k-points of its own for the field's response): 1.7 min on 16 vCPUs (Intel Xeon).", "Together these used 6.0 vCPU-hours."]}}